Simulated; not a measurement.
{"molecule": "RhF4", "what": "How rhodium tetrafluoride ionises, takes up an electron and breaks into ions, in the gas", "formula": "F4Rh", "about": "Each species is calculated as one molecule in vacuum, in its lowest form found. Molecules are chosen to fill series, and some have never been made.", "series": ["The ions of MF4, in the gas", "The ions of RhX4, in the gas", "The ions of RhFₙ, in the gas", "Ions by the loss of F from MF4, in the gas", "Ions by the loss of X from RhX4, in the gas", "Ions by the loss of F from RhFₙ, in the gas"], "method": {"program": "PySCF 2.15.1, with density fitting. Our own code converges most of its orbitals, by direct minimisation, moves the atoms, and does some of its sums in a faster order.", "structures": "Relaxed in ωB97X-D3(BJ) and def2-TZVP (def2-SVP on C and H past 12 atoms), with core potentials beyond Kr, and with diffuse s and p functions for an anion. Differences of its forces gave the harmonic vibrations. Hirshfeld's charges and spins rest on spherical, spin-restricted Hartree–Fock atoms in their ground configurations, with fractional fillings.", "search": "A neutral's shapes, conformers and spins were searched with the learned potential OrbMol-v2, and then with DFT. Each ion was relaxed in its likely spins, first in def2-SVP, from the neutral's structure, from forms that the potential proposed and, with up to 8 atoms, from stretched and bent ones. It's the lowest form that any start reached, even if its bonds changed. Other isomers weren't searched for, and may lie lower.", "energies": "Differences of single points on those structures, with all electrons and scalar relativity (X2C), in x2c-TZVPPall with diffuse s, p and d functions (on H, x2c-TZVPall with a diffuse s). Each electronic state is the lowest found in ωB97X-D3(BJ), and the other methods start from it. Open shells are unrestricted, and so is a singlet where that was found to lower it. The main method is ωB97M-V, whose VV10 term is added after convergence, and B2GP-PLYP is a double hybrid. Each species has the spin that is lowest in ωB97M-V, unless all three other functionals put another lower. PBE0, and r²SCAN more so, tend to spread a hole or an extra electron too widely, which makes such ions too stable. An anion counts only if it holds its electron, in ωB97M-V and at its own structure, since the energy of one that doesn't depends on the basis.", "CCSD(T)": "On BHandHLYP's determinant of the same state, in x2c-QZVPPall with diffuse s to f functions (on H, x2c-TZVPPall with diffuse s and p). The empty orbitals are cut to the natural ones with fillings over about 10⁻⁴, and MP2 adds the rest. The valence is correlated, with the outer core of groups 1 to 12 and the filled d shell of groups 13 and 14. It isn't extrapolated to a complete basis.", "shared_terms": "Every method's value includes the same spin–orbit shift, from two-component X2C with Boettger's screening, in a split-valence basis, with 30% exact and 70% non-collinear Slater exchange, whose spin part is scaled where a transition metal's spin would otherwise change. In tests that scaling itself lowered a state by up to 0.14 eV (2% of an ionisation energy), and which states had it isn't recorded. The shift can also miss much of a degenerate level's lowering, which matters most in small radicals of heavy metals. Adiabatic values and thresholds are for 0 K, with the same unscaled zero-point energies. Vertical ones have none. An affinity is positive where the anion lies below the neutral.", "neutrals_whose_search_was_refined_in_PBE0-D3(BJ)_in_dft": ["RhF3"]}, "checks_against_measurements": ["On 24 measured vertical ionisation energies of transition metals' compounds (d⁰ and d¹⁰ halides and oxides, metallocenes and two carbonyls), ωB97M-V is off by a mean of 0.22 eV (2.3%), which passes the limit of 5% that was set beforehand, as do its trends. It had no case like this one, so this counts as unchecked.", "On 23 measured adiabatic ionisation energies of transition metals' compounds (small oxides, carbonyls, Cp compounds and three monofluorides), ωB97M-V is off by a mean of 0.22 eV (2.9%), which passes the limit of 5% that was set beforehand, as do its trends. It had no case like this one, so this counts as unchecked.", "On 36 measured adiabatic electron affinities of transition metals' compounds (mostly oxides and carbonyls, with only two halides), ωB97M-V is off by a mean of 0.20 eV (9.8%), which passes the limit of 12% that was set beforehand, as do its trends. It had no case like this one, so this counts as unchecked.", "On 14 measured vertical detachment energies (two thirds of them of metal halides' closed-shell anions), ωB97M-V is off by a mean of 0.13 eV (2.7%), but that is too few to judge. It gave no value for 1 more. Its mean signed error is -2.0%, and its largest is 0.22 eV. Its differences between related molecules are 17% off, and 5 of the 5 that are clearly not zero have the right sign. The other methods' mean errors are PBE0-D3(BJ) 11.1% on 14, r²SCAN-D4 15.0% on 14, B2GP-PLYP-D3(BJ) 5.4% on 14, CCSD(T) 1.2% on 14.", "On 16 measured thresholds of dissociative ionisation (of halomethanes, three hydrides and three carbonyls), ωB97M-V is off by a mean of 0.25 eV (2.1%), which passes the limit of 3% that was set beforehand, as do its trends. It had no case like this one, so this counts as unchecked.", "Vertical affinities and the other thresholds have no check of their own."], "check_of_the_search": "120 of these molecules, of up to 25 atoms, were drawn at random and calculated again from other starts, with twice the search. Of 63 main-group ones, 59 kept their ionisation energies and adiabatic affinity within 0.05 eV (about 0.5% of an ionisation energy), and in 1 a value changed by over 0.2 eV or only one search found the ion. Of 57 with a transition metal, 54 kept their ionisation energies and adiabatic affinity within 0.05 eV (about 0.5% of an ionisation energy), and in none a value changed by over 0.2 eV or only one search found the ion.", "check_in_a_second_code": "Psi4 1.11 repeated ωB97M-V's single points for 56 small molecules drawn at random, from its own first guess and with no search for the electronic state. Of 99 adiabatic ionisation energies and affinities, 88 agree within 0.02 eV (about 0.2% of an ionisation energy, or 1% of an affinity), and 9 differ by over 0.1 eV. In 8 of those Psi4's total energies are the higher, as they would be if it stopped in a higher state. The median difference is 0.3 meV. ", "doubts": ["Some of these results are doubtful; see the notes after them."], "ionisation": {"vertical_ionisation_energy": {"eV": {"ωB97M-V": 13.14, "PBE0-D3(BJ)": 12.76, "r²SCAN-D4": 12.28, "B2GP-PLYP-D3(BJ)": 12.57, "CCSD(T)": 12.93}, "agreement": "They agree on its sign, and span 0.86 eV (7% of ωB97M-V's).", "of_which_eV": {"spin–orbit": 0.0}}, "adiabatic_ionisation_energy": {"eV": {"ωB97M-V": 12.36, "PBE0-D3(BJ)": 12.42, "r²SCAN-D4": 12.3, "B2GP-PLYP-D3(BJ)": 12.27, "CCSD(T)": 12.35}, "agreement": "They agree on its sign, and span 0.15 eV (1% of ωB97M-V's).", "of_which_eV": {"zero-point": -0.01, "spin–orbit": -0.03}}, "the_ion's_relaxation_from_the_neutral's_structure_in_ωB97M-V_eV": -0.75, "the_orbital_that_is_emptied_in_ωB97M-V": {"percent_on": {"Rh 4d": 73, "F 2p": 16, "Rh 5s": 9}, "rms_radius_Å": 1.1, "without_that_electron_it_is_a": "quintet"}}, "attachment": {"vertical_electron_affinity": {"eV": {"ωB97M-V": 4.75, "PBE0-D3(BJ)": 4.46, "r²SCAN-D4": 4.0, "B2GP-PLYP-D3(BJ)": 4.52, "CCSD(T)": 4.69}, "agreement": "They agree on its sign, and span 0.75 eV (16% of ωB97M-V's).", "of_which_eV": {"spin–orbit": 0.05}}, "adiabatic_electron_affinity": {"eV": {"ωB97M-V": 5.12, "PBE0-D3(BJ)": 4.77, "r²SCAN-D4": 4.37, "B2GP-PLYP-D3(BJ)": 4.85, "CCSD(T)": 5.01}, "agreement": "They agree on its sign, and span 0.75 eV (15% of ωB97M-V's).", "of_which_eV": {"zero-point": 0.03, "spin–orbit": 0.07}}, "anion's_vertical_detachment_energy": {"eV": {"ωB97M-V": 5.44, "PBE0-D3(BJ)": 5.09, "r²SCAN-D4": 4.56, "B2GP-PLYP-D3(BJ)": 5.12, "CCSD(T)": 5.3}, "agreement": "They agree on its sign, and span 0.88 eV (16% of ωB97M-V's).", "of_which_eV": {"spin–orbit": 0.06}}, "the_ion's_relaxation_from_the_neutral's_structure_in_ωB97M-V_eV": -0.32, "the_extra_electron's_orbital_in_the_relaxed_anion_in_ωB97M-V": {"percent_on": {"Rh 4d": 70, "F 2p": 29}, "rms_radius_Å": 1.3, "without_that_electron_it_is_a": "quartet"}}, "breaking": {"a_threshold_is": "The least energy that an electron has to bring, for two parts at rest in their lowest forms. An ion can appear later than that, since no barrier or rate of breaking is calculated, and attachment happens only at the molecule's resonances, which aren't calculated either. A negative threshold means that the step gives out energy. To break a bond into neutrals or an ion pair, an electron usually has to excite the molecule first, which can take several eV more than the energy given. Only the breaks that are listed were calculated, and another, such as one within a ligand or the loss of H2 or HX, may need less.", "breaks": [{"parts": [{"species": "RhF3", "name": "rhodium trifluoride", "spins": {"RhF3": "triplet", "RhF3⁺": "doublet", "RhF3⁻": "doublet"}, "in_ωB97M-V_eV": {"adiabatic ionisation energy": 11.64, "adiabatic electron affinity": 3.72}}, {"species": "F", "name": "fluorine atom", "spins": {"F": "doublet", "F⁺": "triplet", "F⁻": "singlet"}, "in_ωB97M-V_eV": {"adiabatic ionisation energy": 17.43, "adiabatic electron affinity": 3.34}}], "thresholds": [{"bond dissociation energy at 0 K": "RhF4 → RhF3 + F", "eV": {"ωB97M-V": 2.54, "PBE0-D3(BJ)": 2.73, "r²SCAN-D4": 3.33, "B2GP-PLYP-D3(BJ)": 2.72, "CCSD(T)": 2.69}, "agreement": "They agree on its sign, and span 0.79 eV (31% of ωB97M-V's).", "of_which_eV": {"zero-point": -0.08, "spin–orbit": -0.04}}, {"dissociative ionisation": "e⁻ + RhF4 → RhF3⁺ + F + 2 e⁻", "eV": {"ωB97M-V": 14.18, "PBE0-D3(BJ)": 14.25, "r²SCAN-D4": 14.62, "B2GP-PLYP-D3(BJ)": 14.14, "CCSD(T)": 14.24}, "agreement": "They agree on its sign, and span 0.48 eV (3% of ωB97M-V's).", "of_which_eV": {"zero-point": -0.06, "spin–orbit": -0.05}, "dissociation_energy_of_RhF4⁺_into_these_in_ωB97M-V_eV": 1.82}, {"dissociative ionisation": "e⁻ + RhF4 → RhF3 + F⁺ + 2 e⁻", "eV": {"ωB97M-V": 19.97, "PBE0-D3(BJ)": 20.16, "r²SCAN-D4": 20.86, "B2GP-PLYP-D3(BJ)": 20.09, "CCSD(T)": 20.01}, "agreement": "They agree on its sign, and span 0.89 eV (4% of ωB97M-V's).", "of_which_eV": {"zero-point": -0.08, "spin–orbit": -0.03}, "dissociation_energy_of_RhF4⁺_into_these_in_ωB97M-V_eV": 7.6}, {"dissociative attachment": "e⁻ + RhF4 → RhF3⁻ + F", "eV": {"ωB97M-V": -1.18, "PBE0-D3(BJ)": -0.66, "r²SCAN-D4": 0.2, "B2GP-PLYP-D3(BJ)": -0.81, "CCSD(T)": -0.9}, "agreement": "They disagree on its sign, and span 1.38 eV (117% of ωB97M-V's).", "of_which_eV": {"zero-point": -0.11, "spin–orbit": -0.1}, "dissociation_energy_of_RhF4⁻_into_these_in_ωB97M-V_eV": 3.93}, {"dissociative attachment": "e⁻ + RhF4 → RhF3 + F⁻", "eV": {"ωB97M-V": -0.8, "PBE0-D3(BJ)": -0.49, "r²SCAN-D4": 0.05, "B2GP-PLYP-D3(BJ)": -0.63, "CCSD(T)": -0.66}, "agreement": "They leave its sign open, as one is within 0.05 eV of zero, and span 0.85 eV (106% of ωB97M-V's).", "of_which_eV": {"zero-point": -0.08, "spin–orbit": -0.03}, "dissociation_energy_of_RhF4⁻_into_these_in_ωB97M-V_eV": 4.32}, {"ion pair": "e⁻ + RhF4 → RhF3⁺ + F⁻ + e⁻", "eV": {"ωB97M-V": 10.84, "PBE0-D3(BJ)": 11.03, "r²SCAN-D4": 11.33, "B2GP-PLYP-D3(BJ)": 10.79, "CCSD(T)": 10.9}, "agreement": "They agree on its sign, and span 0.54 eV (5% of ωB97M-V's).", "of_which_eV": {"zero-point": -0.06, "spin–orbit": -0.05}}]}], "notes": ["In ωB97M-V the lowest dissociative ionisation here is e⁻ + RhF4 → RhF3⁺ + F + 2 e⁻, at 14.18 eV. It's the lowest in the other methods too.", "In ωB97M-V the lowest dissociative attachment here is e⁻ + RhF4 → RhF3⁻ + F, at -1.18 eV. Another is lower in r²SCAN-D4."]}, "structures": [{"species": "RhF4", "spin": "quartet", "⟨S²⟩_in_ωB97M-V": 3.76, "spins_relaxed": ["doublet", "quartet", "sextet"], "electronic_energies_of_other_low_spins_over_this_one_eV": {"doublet": {"ωB97M-V": 0.51, "PBE0-D3(BJ)": 0.73, "r²SCAN-D4": 0.97, "B2GP-PLYP-D3(BJ)": 0.7}}, "starts_relaxed": {"by the learned potential": 42, "by DFT": 15}, "in_ωB97X-D3(BJ)": {"parts": [{"part": "Rh", "count": 1, "Hirshfeld_charge_e": 0.88, "Hirshfeld_spin": 2.07}, {"part": "F", "count": 4, "distances_Å": {"Rh–F": 1.817}, "Hirshfeld_charge_e": -0.22, "Hirshfeld_spin": 0.23}], "angles_degrees": {"F–Rh–F": [90, 180]}, "zero_point_energy_eV": 0.236, "harmonic_wavenumbers_cm⁻¹": "38 181 252 254 281 610 695 745 746", "atoms_Å": "Rh 0.000 0.000 0.000; F -1.352 0.887 -0.828; F -0.155 1.104 1.434; F 1.348 -0.892 0.831; F 0.165 -1.096 -1.440"}}, {"species": "RhF4⁺", "spin": "singlet", "spins_relaxed": ["singlet", "triplet", "quintet"], "electronic_energies_of_other_low_spins_over_this_one_eV": {"triplet": {"ωB97M-V": 0.26, "PBE0-D3(BJ)": 0.09, "r²SCAN-D4": -0.02, "B2GP-PLYP-D3(BJ)": 0.3}}, "starts_relaxed": {"by the learned potential": 54, "by DFT": 22}, "in_ωB97X-D3(BJ)": {"parts": [{"part": "Rh", "count": 1, "Hirshfeld_charge_e": 1.22}, {"part": "F", "count": 4, "distances_Å": {"Rh–F": 1.762}, "Hirshfeld_charge_e": -0.05}], "angles_degrees": {"F–Rh–F": [109, 110]}, "zero_point_energy_eV": 0.227, "harmonic_wavenumbers_cm⁻¹": "69 75 77 186 190 759 765 766 768", "atoms_Å": "Rh 0.000 0.000 0.000; F -1.711 0.395 0.143; F 0.958 1.479 -0.051; F 0.506 -0.962 1.389; F 0.282 -0.932 -1.470"}}, {"species": "RhF4⁻", "spin": "triplet", "⟨S²⟩_in_ωB97M-V": 2.0, "spins_relaxed": ["singlet", "triplet", "quintet"], "electronic_energies_of_other_low_spins_over_this_one_eV": {"singlet": {"ωB97M-V": 0.4, "PBE0-D3(BJ)": 0.42, "r²SCAN-D4": 0.45, "B2GP-PLYP-D3(BJ)": 0.53, "note": "This is a mixture of spins (⟨S²⟩ is 1.00 in ωB97M-V), so the pure singlet's gap may differ much. It's probably about twice as large."}}, "starts_relaxed": {"by the learned potential": 54, "by DFT": 17}, "in_ωB97X-D3(BJ)": {"parts": [{"part": "Rh", "count": 1, "Hirshfeld_charge_e": 0.55, "Hirshfeld_spin": 1.65}, {"part": "F", "count": 4, "distances_Å": {"Rh–F": 1.895}, "Hirshfeld_charge_e": -0.39, "Hirshfeld_spin": 0.09}], "angles_degrees": {"F–Rh–F": [89, 91, 180]}, "zero_point_energy_eV": 0.203, "harmonic_wavenumbers_cm⁻¹": "126 226 234 243 254 394 584 606 609", "atoms_Å": "Rh 0.000 0.000 0.000; F -1.417 0.899 -0.879; F -0.071 1.246 1.426; F 1.415 -0.901 0.881; F 0.070 -1.247 -1.425"}}], "notes_on_the_results": {"doubts": ["CCSD(T) is unsure, since its triples move it by 0.69 eV for e⁻ + RhF4 → RhF3⁻ + F (and over 0.6 eV for the anion's vertical detachment energy and the vertical ionisation energy).", "The methods disagree on the spin of RhF4⁺: the triplet is lower in r²SCAN-D4, by up to 0.02 eV. The relaxed RhF4⁺ is taken as the singlet in every method.", "The methods disagree on the spin of RhF3⁺: the quartet is lower in PBE0-D3(BJ) and r²SCAN-D4, by up to 0.16 eV. The relaxed RhF3⁺ is taken as the doublet in every method.", "The methods disagree on the spin of RhF3⁻: the quartet is lower in B2GP-PLYP-D3(BJ), by up to 0.04 eV. The relaxed RhF3⁻ is taken as the doublet in every method."]}, "run_times": ["search over shapes, conformers and spins, with the learned potential OrbMol-v2 (5 atoms): 31 s on 4 vCPUs (AMD EPYC).", "ωB97X-D3(BJ) relaxations of a neutral species, with its vibrations, and its single points in four functionals and with spin–orbit coupling, and its ions at that structure, its Hartree–Fock orbitals and its dipole in small fields, in PySCF, 3 runs (1 to 5 atoms): 14 to 790 s each on 4 vCPUs (AMD EPYC).", "CCSD(T) in a quadruple-zeta basis, in PySCF, 12 runs (4 to 5 atoms): 395 to 1,610 s each on 16 vCPUs (AMD EPYC).", "search over the ions' shapes, conformers and spins, with the learned potential OrbMol-v2, 2 runs (4 to 5 atoms): 28 to 39 s each on 4 vCPUs (AMD EPYC).", "ωB97X-D3(BJ) relaxations of a cation, with its vibrations, and its single points in four functionals and with spin–orbit coupling, in PySCF, 3 runs (1 to 5 atoms): 10 to 1,292 s each on 4 vCPUs (AMD EPYC).", "ωB97X-D3(BJ) relaxations of an anion, with its vibrations, and its single points in four functionals and with spin–orbit coupling, in PySCF, 3 runs (1 to 5 atoms): 13 to 1,381 s each on 4 vCPUs (AMD EPYC).", "CCSD(T) in a quadruple-zeta basis, in PySCF, 3 runs (1 atoms): 7 to 8 s each on 4 vCPUs (AMD EPYC)."]}